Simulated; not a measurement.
{"formula": "CsRbSiTe2Se", "space_group": "C2/m", "property": "spin–orbit splittings at the band edges", "method": {"name": "r²SCAN with spin–orbit coupling", "program": "dft", "known_error": "In our tests on 11 semiconductors with no atom heavier than tellurium, r²SCAN's split-off energies were typically 5% under the measured ones (in Carrier and Wei, arXiv:cond-mat/0403409), while its gaps are usually too narrow, and its spin splittings have had only one test against measurement (Sakano et al., arXiv:1205.3005)."}, "notes": ["The bands, and so the gap, were made self-consistent with spin–orbit coupling, with no atom moved.", "The crystal has an inversion, which with time reversal keeps every level twofold, so no band's spins are split.", "Coordinates of k are in the reciprocal axes of the conventional cell.", "The remaining notes are on the crystal's structure and ground state.", "The gap in r²SCAN+rVV10 is typically 20 to 30% too narrow, by our tests.", "With spin–orbit coupling a gap in r²SCAN+rVV10 is usually too narrow, so it needn't be nearer the real one than the gap without."], "values": {"r²SCAN_gap_without_the_coupling_eV": 1.9, "r²SCAN_gap_with_the_coupling_eV": 1.79, "valence_top_at": "zone-boundary point k = (0, 0, 0.5)", "conduction_bottom_at": "zone-boundary point k = (1, 0, −0.5)", "valence_spin_splitting_meV": 0, "valence_spin_splitting_coefficient_α_eV_Å": 0, "conduction_spin_splitting_meV": 0, "conduction_spin_splitting_coefficient_α_eV_Å": 0}, "structure": {"cell": {"a": 14.85, "b": 7.48, "c": 10.822, "beta": 127.56}, "sites": [["Cs", "4i", 0.2175, 0, 0.8313], ["Rb", "4i", 0.4167, 0, 0.6499], ["Si", "4i", 0.1117, 0, 0.1768], ["Te", "4i", 0.1045, 0, 0.3971], ["Te", "4i", 0.303, 0, 0.246], ["Se", "4g", 0, 0.2326, 0]], "relaxed_in": "r²SCAN+rVV10", "starting_structure": "a calculated one from the Open Quantum Materials Database"}, "ground_state": {"method": "r²SCAN+rVV10", "program": "dft", "energy_above_hull_meV_per_atom": 6, "magnetic_order": "none"}, "notes_on_the_results": {"notes": ["Without the coupling, the valence edge at the zone-boundary point k = (1, 0, −0.5) has three levels within 241 meV. With it, the second pair of levels there lies 133 meV lower than the first, and the third 404 meV lower. The closest fit to one threefold level has a split-off energy of 293 meV. That doesn't count as a value, since without the coupling another level lies only 148 meV beyond them, and may be among those pairs.", "Without the coupling, the conduction edge isn't a threefold level that lies clear of the other bands, so it gets no split-off energy."]}, "run_times": {"this_property": ["r²SCAN single point, 2 runs (12 atoms): 13 s (24 k-points) and 29 s (96 k-points) on 4 vCPUs (Intel Xeon).", "r²SCAN single point with band energies (12 atoms, 24 k-points, bands at 65 k-points): 11 s on 16 vCPUs (Intel Xeon).", "r²SCAN single point with band energies, 2 runs (12 atoms, 24 k-points): 20 s (bands at 11 k-points) and 25 s (bands at 29 k-points) on 4 vCPUs (Intel Xeon).", "r²SCAN+SOC single point with band energies (12 atoms, 24 k-points, with a search for the band edges over many further k-points): 24 s on 16 vCPUs (Intel Xeon).", "Together these used 15 vCPU-minutes."]}}